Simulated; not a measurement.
{"formula": "Cs2MnBr2Cl4", "space_group": "I4/mmm", "property": "effective masses", "method": {"name": "r²SCAN+U+rVV10 without spin–orbit coupling or phonons, as the bare bands' conductivity masses, averaged over each edge's carriers at 300 K", "program": "The DFT code and BoltzTraP2 26.3.1"}, "notes": ["A carrier's mass is the harmonic mean over directions.", "The distance to the next band is the least at one k-point, among the states within 0.1 eV of the edge.", "Spin–orbit coupling splits a degenerate valence top, and can make the holes' density-of-states mass lighter.", "The moments are held in their order, which a real crystal may have lost at 300 K. Another order, even of nearly the same energy, can halve or double a heavy mass.", "These masses can depend strongly on the U, and with the same U two codes differed by a quarter in one of our tests. Real carriers in such a crystal may hop as small polarons, which are left out.", "The remaining notes are on the crystal's structure and ground state.", "In our tests on five chlorides and bromides, the gap in r²SCAN with a U was up to 1.5 eV too narrow.", "r²SCAN+U+rVV10 can choose the wrong magnetic order, or give one to a crystal that really has none."], "caution": "Some of these results are doubtful; see the notes after them.", "structure": {"cell": {"a": 7.393, "c": 9.857}, "sites": [["Cs", "4d", 0, 0.5, 0.25], ["Mn", "2a", 0, 0, 0], ["Br", "4e", 0, 0, 0.2524], ["Cl", "8h", 0.2198, 0.2198, 0]], "relaxed_in": "r²SCAN+U+rVV10 (U = 1.7 eV on Mn)", "starting_structure": "a calculated one, made by putting other elements into a structure from the Materials Project or the Crystallography Open Database and relaxing it with the learned potential PET-OMat"}, "values": {"electron_mass_mₑ": 3.2, "electron_masses_by_direction_mₑ": {"in the ab plane": 6.2, "along c": 1.6}, "electron_density_of_states_mass_mₑ": 3.1, "effective_density_of_conduction_states_at_300_K_per_cm3": 1.4e+20, "distance_to_the_next_conduction_band_of_its_spin_eV": 0.0, "hole_mass_mₑ": 1.8, "hole_masses_by_direction_mₑ": {"in the ab plane": 2.4, "along c": 1.2}, "hole_density_of_states_mass_mₑ": 4.6, "effective_density_of_valence_states_at_300_K_per_cm3": 2.5e+20, "distance_to_the_next_valence_band_of_its_spin_eV": 0.0}, "ground_state": {"method": "r²SCAN+U+rVV10", "program": "dft", "energy_above_hull_meV_per_atom": 41, "magnetic_order": "antiferromagnetic"}, "notes_on_the_results": {"notes": ["Two bands of one spin meet at the valence top, to within 5 meV.", "The gap of these bands, 0.88 eV, is well under HSE06's, 1.68, but HSE06 can overstate the gaps of such compounds, so either may be the nearer.", "The magnetic cell is twice as large as the crystal's primitive cell. That folds the bands, so the next band can be the same one, brought from another wavevector."], "on_the_method": {"known_error": "We have no test on magnets or on bands as narrow as its electrons', whose masses depend strongly on the functional and the U, and whose real carriers often hop as small polarons."}}, "run_times": {"this_property": ["r²SCAN+U+rVV10 single point with band energies, 6 runs (18 atoms, 72 k-points, spin-polarised): from 9 s (bands at 18 k-points) to 86 s (bands at 320 k-points) on 16 vCPUs, summing to 4.6 min.", "BoltzTraP2, band interpolation and Boltzmann transport (18 atoms, 18 bands, 342 irreducible k-points): 9 s on 4 vCPUs (AMD EPYC).", "Together these used 74 vCPU-minutes."]}}